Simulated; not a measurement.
{"material": "amorphous SiO₂/largely crystalline HfO₂ with an oxide layer of 75% Nb and 25% Li", "family": "dipole layers between amorphous silica and largely crystalline hafnia", "design": {"dopant": "Li", "codopant": "Nb", "share": 75}, "added_cations_1e14_per_cm2": {"Li": 1.81, "Nb": 5.44}, "method": "Learned potentials made this structure. NEP89 quenched the two films, and PET-MAD relaxed them, and then, with every mass set to 25 u, melted the middle of the stack at 5000 K, held it at 3200 K for 4.5 ps, cooled it to 1400 K in 9 ps and then to 100 K, and relaxed it. r²SCAN at 500 eV (PAW, Γ point, dipole correction) then relaxed it for up to 12 steps, towards 0.12 eV/Å. Atoms tagged 0 stayed where the potentials put them, and those tagged 2 moved as one body. The undoped stacks' and crystalline oxides' values were calculated beforehand in the DFT code, with the same PAW files. A threshold shift is the vacuum step of a blank, which is the same stack with a layer of HfO₂, less this stack's.", "check_against_measurements": "This method missed its check: for six elements, differences between mean shifts were 0.32 V off, where 0.25 was allowed and predicting no change gives 0.44. That supports a large change's direction, and not its size. The other quantities are unchecked. No measured shift was compared for Li. No measured shift was compared for Nb.", "limits": "There is no silicon channel, gate metal or fixed charge, and the layer was put at the interface by hand. The potentials have no explicit long-range electrostatics. PET-MAD's energies favour large dipoles more than r²SCAN's do, so it probably exaggerates differences between layers. The slab's free faces can set its gap. The melt's height is fixed by an assumed volume for each oxide, which the added thickness mostly repeats.", "note": "This is one small glass. Its step scatters from glass to glass by 0.6 to 1.2 V, depending on the layer, so only the mean of many is a prediction. A state's shares are as the DFT code divides it among the atoms, and another division would give other shares.", "zero_of_the_shifts": "The blank only adds HfO₂ to HfO₂, which should shift nothing, yet its vacuum step lies 0.26 ± 0.05 V from that of the stack with no layer, for an unknown cause. So the zero of these shifts is unsure by about that much, and those from the blank were mostly more negative than the measured ones.", "threshold_shift_of_all_cells_V": {"mean": -0.38, "standard_error": 0.066, "cells": 128, "mean_from_the_stack_with_no_layer": -0.116}, "r2SCAN": {"vacuum_step_hafnia_less_silica_eV": -0.873, "slab_gap_eV": 2.85, "highest_filled_state_shares": {"Si": 0.0, "O": 0.95, "Hf": 0.05, "Li": 0.0, "Nb": 0.0}, "lowest_empty_state_shares": {"Si": 0.0, "O": 0.32, "Hf": 0.02, "Li": 0.0, "Nb": 0.66}, "threshold_shift_V": -0.653, "largest_force_left_eV_per_angstrom": 0.064, "dopants": {"Li": {"effective_coordination_number": 2.87, "oxygen_bond_angstrom": 1.878, "share_of_its_oxygens_on_Si": 0.6, "share_of_its_oxygens_on_Hf": 0.4}, "Nb": {"effective_coordination_number": 4.61, "oxygen_bond_angstrom": 1.917, "share_of_its_oxygens_on_Si": 0.31, "share_of_its_oxygens_on_Hf": 0.58}}, "Si_O_Si_bridges": 43, "oxygens_on_one_Si": 10, "O_O_bonds": 0}, "structure_from_the_learned_potentials": {"cell_angstrom": [10.5, 10.5, 30.0], "elements": "Si Si O O Si O Si O Si Si O O O O O O Si O O Si O O Si O O O O O Si O O O O Si O O Si Si O O Si O Si Si O O Si Si O O O O O O Si O O O O O O O Si O O Si O Si Si O O Si O O O Hf Hf O Hf Hf O Hf Hf O O O O O O Hf O O O O O O O O O Hf Hf O O O Hf Hf O O O Hf O O O O Hf O Hf O O Hf Hf O Hf Hf Hf Hf O O O O O Hf O Hf O O O O O Hf O O O Hf Li O O O O O O O O O O O O O Li O Nb Nb O Nb O Nb Nb Nb", "tags": "101011110001111000100001101100000001100111100011101010011100011000010001112212221112122122111221222121121112122221211122121121211122221121211122111111111111111111111111", "positions_angstrom": [[0.853, 4.675, 14.554], [3.743, 7.962, 6.528], [3.265, 9.382, 14.153], [6.683, 7.696, 8.423], [0.133, 7.455, 14.348], [1.24, 7.79, 9.883], [6.258, 9.757, 12.47], [2.72, 5.625, 9.592], [7.82, 4.75, 7.581], [2.595, 2.684, 7.857], [5.491, 1.182, 6.694], [3.808, 1.341, 15.327], [5.805, 8.245, 12.863], [5.487, 0.262, 13.47], [5.936, 10.0, 10.898], [7.615, 5.301, 9.099], [2.109, 6.927, 8.837], [10.08, 1.79, 8.694], [6.152, 6.653, 10.854], [6.416, 6.373, 9.307], [4.412, 10.348, 8.656], [3.906, 3.559, 8.176], [4.159, 0.345, 7.12], [7.876, 9.821, 12.691], [8.192, 7.222, 12.413], [9.396, 4.462, 7.417], [5.298, 2.968, 12.882], [4.298, 1.435, 10.89], [6.806, 7.455, 6.811], [1.114, 6.364, 7.705], [6.284, 1.548, 9.191], [2.072, 2.208, 9.293], [2.573, 7.153, 5.676], [4.028, 4.717, 9.297], [5.128, 5.672, 8.644], [0.459, 1.885, 11.286], [0.022, 8.837, 9.647], [6.64, 1.864, 7.625], [7.368, 5.939, 6.555], [2.701, 2.985, 12.244], [1.278, 2.29, 12.666], [0.46, 6.022, 13.721], [8.942, 8.657, 12.31], [9.496, 8.738, 6.883], [3.752, 9.564, 6.228], [1.523, 3.654, 7.184], [4.358, 0.009, 14.609], [0.73, 1.401, 9.768], [4.526, 4.077, 10.692], [0.493, 5.216, 5.488], [6.248, 5.687, 13.316], [6.892, 3.44, 7.348], [0.536, 3.481, 13.519], [9.544, 8.254, 8.444], [1.056, 6.641, 6.113], [9.267, 7.363, 15.199], [9.464, 8.926, 10.84], [0.791, 10.275, 9.595], [3.296, 7.754, 8.092], [2.926, 1.389, 6.967], [8.011, 1.134, 7.228], [8.496, 2.298, 17.142], [4.179, 2.839, 11.672], [10.473, 7.84, 5.931], [5.292, 7.533, 6.195], [9.605, 1.288, 7.2], [10.063, 10.273, 6.818], [5.218, 0.555, 9.895], [0.107, 3.94, 6.48], [7.954, 8.522, 6.341], [10.096, 2.412, 6.091], [6.598, 6.937, 12.361], [2.467, 3.694, 20.046], [8.433, 9.259, 20.661], [1.859, 4.037, 22.695], [8.579, 0.536, 24.077], [6.878, 2.042, 18.846], [4.577, 7.542, 22.502], [3.332, 0.538, 24.087], [5.993, 2.288, 22.976], [5.719, 0.252, 18.76], [1.417, 9.168, 18.877], [1.413, 2.421, 18.835], [9.83, 4.04, 22.491], [0.371, 2.293, 20.74], [9.828, 0.539, 22.495], [4.628, 2.291, 24.453], [2.623, 9.496, 17.228], [4.578, 0.542, 22.499], [0.746, 5.788, 22.977], [0.377, 5.703, 20.876], [5.823, 9.097, 20.902], [8.34, 2.204, 20.477], [9.827, 7.539, 22.492], [1.858, 7.54, 22.697], [5.665, 2.712, 20.363], [9.876, 2.291, 24.451], [7.436, 9.289, 24.501], [7.436, 5.784, 24.506], [6.924, 9.247, 19.238], [5.993, 9.288, 22.979], [3.154, 6.07, 20.323], [2.318, 4.09, 17.677], [2.185, 2.288, 24.512], [9.591, 7.483, 20.468], [9.54, 0.506, 20.443], [10.095, 9.169, 17.362], [2.186, 9.289, 24.511], [0.434, 9.249, 20.789], [3.33, 7.538, 24.088], [7.108, 0.538, 22.685], [4.578, 4.045, 22.501], [1.858, 0.538, 22.698], [0.414, 0.506, 18.9], [0.745, 2.288, 22.98], [4.897, 4.951, 18.338], [6.835, 5.894, 19.015], [8.337, 5.767, 20.496], [9.877, 9.284, 24.451], [8.582, 7.534, 24.078], [9.341, 3.973, 20.432], [7.435, 2.286, 24.5], [4.402, 0.812, 17.336], [4.398, 7.69, 20.413], [0.744, 9.287, 22.98], [1.592, 5.545, 19.184], [7.108, 4.038, 22.686], [5.718, 5.78, 20.785], [10.422, 4.133, 18.716], [7.718, 4.036, 18.673], [7.105, 7.536, 22.693], [3.33, 4.038, 24.088], [9.877, 5.785, 24.448], [8.581, 4.035, 24.076], [8.241, 7.559, 18.84], [3.011, 1.38, 18.555], [4.628, 5.789, 24.463], [0.485, 7.336, 18.955], [2.185, 5.789, 24.508], [4.353, 4.214, 20.332], [0.692, 1.852, 16.832], [8.297, 0.365, 18.678], [4.63, 9.291, 24.457], [5.991, 5.786, 22.984], [0.242, 10.349, 14.012], [4.857, 9.684, 15.965], [1.371, 7.932, 15.248], [10.281, 8.619, 13.243], [7.333, 8.992, 16.876], [4.904, 4.33, 15.533], [7.915, 5.908, 17.032], [2.596, 6.623, 17.628], [2.325, 4.777, 15.179], [10.26, 4.55, 15.828], [5.67, 7.613, 18.8], [5.644, 2.319, 17.314], [4.202, 6.851, 15.74], [7.671, 3.813, 15.114], [1.942, 1.73, 15.303], [1.446, 1.068, 13.632], [8.719, 7.93, 16.925], [8.683, 4.156, 16.736], [3.031, 8.937, 19.895], [9.712, 0.717, 16.993], [9.475, 0.25, 15.322], [6.041, 4.08, 14.222], [3.16, 8.359, 15.803], [3.528, 5.194, 16.788]]}, "structure_after_r2SCAN": {"cell_angstrom": [10.5, 10.5, 30.0], "elements": "Si Si O O Si O Si O Si Si O O O O O O Si O O Si O O Si O O O O O Si O O O O Si O O Si Si O O Si O Si Si O O Si Si O O O O O O Si O O O O O O O Si O O Si O Si Si O O Si O O O Hf Hf O Hf Hf O Hf Hf O O O O O O Hf O O O O O O O O O Hf Hf O O O Hf Hf O O O Hf O O O O Hf O Hf O O Hf Hf O Hf Hf Hf Hf O O O O O Hf O Hf O O O O O Hf O O O Hf Li O O O O O O O O O O O O O Li O Nb Nb O Nb O Nb Nb Nb", "tags": "101011110001111000100001101100000001100111100011101010011100011000010001112212221112122122111221222121121112122221211122121121211122221121211122111111111111111111111111", "positions_angstrom": [[0.682, 4.564, 14.514], [3.743, 7.962, 6.528], [3.052, 9.212, 14.117], [6.683, 7.696, 8.423], [-0.065, 7.339, 14.356], [1.231, 7.779, 9.886], [6.168, 9.678, 12.468], [2.72, 5.626, 9.583], [7.82, 4.75, 7.581], [2.595, 2.684, 7.857], [5.491, 1.182, 6.694], [3.586, 1.164, 15.302], [5.758, 8.154, 12.852], [5.307, 0.119, 13.459], [5.895, 9.964, 10.89], [7.615, 5.301, 9.099], [2.109, 6.927, 8.837], [10.08, 1.79, 8.694], [6.11, 6.583, 10.855], [6.416, 6.373, 9.307], [4.412, 10.348, 8.656], [3.906, 3.559, 8.176], [4.159, 0.345, 7.12], [7.788, 9.774, 12.687], [8.159, 7.188, 12.319], [9.396, 4.462, 7.417], [5.266, 2.926, 12.901], [4.29, 1.429, 10.883], [6.806, 7.455, 6.811], [1.114, 6.364, 7.705], [6.284, 1.548, 9.191], [2.072, 2.208, 9.293], [2.573, 7.153, 5.676], [4.028, 4.717, 9.297], [5.128, 5.672, 8.644], [0.437, 1.824, 11.256], [0.024, 8.836, 9.65], [6.64, 1.864, 7.625], [7.368, 5.939, 6.555], [2.664, 2.897, 12.276], [1.22, 2.219, 12.649], [0.314, 5.929, 13.7], [8.876, 8.637, 12.28], [9.496, 8.738, 6.883], [3.752, 9.564, 6.228], [1.523, 3.654, 7.184], [4.144, -0.158, 14.563], [0.739, 1.378, 9.744], [4.467, 4.061, 10.706], [0.493, 5.216, 5.488], [6.296, 5.614, 13.352], [6.892, 3.44, 7.348], [0.408, 3.402, 13.439], [9.544, 8.254, 8.444], [1.056, 6.641, 6.113], [9.047, 7.19, 15.163], [9.484, 8.984, 10.855], [0.811, 10.258, 9.537], [3.296, 7.754, 8.092], [2.926, 1.389, 6.967], [8.011, 1.134, 7.228], [8.238, 2.08, 17.165], [4.149, 2.818, 11.694], [10.473, 7.84, 5.931], [5.292, 7.533, 6.195], [9.605, 1.288, 7.2], [10.063, 10.273, 6.818], [5.214, 0.552, 9.899], [0.107, 3.94, 6.48], [7.954, 8.522, 6.341], [10.096, 2.412, 6.091], [6.573, 6.853, 12.362], [2.125, 3.481, 20.009], [8.105, 9.017, 20.638], [1.473, 3.78, 22.657], [8.193, 0.279, 24.039], [6.579, 1.802, 18.831], [4.191, 7.285, 22.464], [2.946, 0.281, 24.049], [5.607, 2.031, 22.938], [5.437, 0.01, 18.694], [1.113, 8.907, 18.828], [1.142, 2.186, 18.794], [9.444, 3.783, 22.453], [0.031, 2.068, 20.674], [9.442, 0.282, 22.457], [4.242, 2.034, 24.415], [2.408, 9.321, 17.244], [4.192, 0.285, 22.461], [0.36, 5.531, 22.939], [0.035, 5.436, 20.806], [5.474, 8.854, 20.855], [8.014, 1.94, 20.469], [9.441, 7.282, 22.454], [1.472, 7.283, 22.659], [5.338, 2.451, 20.343], [9.49, 2.034, 24.413], [7.05, 9.032, 24.463], [7.049, 5.527, 24.468], [6.607, 8.993, 19.218], [5.607, 9.031, 22.941], [2.832, 5.813, 20.313], [2.051, 3.9, 17.636], [1.799, 2.031, 24.474], [9.268, 7.232, 20.423], [9.228, 0.255, 20.392], [9.815, 8.965, 17.324], [1.8, 9.032, 24.473], [0.099, 8.988, 20.724], [2.944, 7.281, 24.05], [6.722, 0.281, 22.647], [4.192, 3.789, 22.463], [1.472, 0.281, 22.66], [0.149, 0.271, 18.859], [0.359, 2.031, 22.942], [4.619, 4.709, 18.347], [6.527, 5.635, 19.008], [8.003, 5.531, 20.491], [9.491, 9.027, 24.413], [8.196, 7.278, 24.04], [8.994, 3.725, 20.39], [7.048, 2.029, 24.462], [4.124, 0.62, 17.301], [4.08, 7.427, 20.374], [0.358, 9.03, 22.942], [1.317, 5.327, 19.141], [6.722, 3.781, 22.648], [5.386, 5.525, 20.757], [10.05, 3.907, 18.58], [7.426, 3.786, 18.715], [6.718, 7.279, 22.655], [2.944, 3.781, 24.05], [9.491, 5.528, 24.41], [8.195, 3.778, 24.038], [7.923, 7.322, 18.824], [2.754, 1.201, 18.546], [4.242, 5.532, 24.425], [0.152, 7.079, 18.872], [1.799, 5.532, 24.47], [4.028, 3.951, 20.31], [0.42, 1.672, 16.805], [8.008, 0.114, 18.639], [4.244, 9.034, 24.419], [5.605, 5.529, 22.946], [0.13, 10.264, 14.025], [4.635, 9.508, 15.922], [1.145, 7.791, 15.308], [10.165, 8.544, 13.276], [7.084, 8.699, 16.801], [4.815, 4.29, 15.544], [7.786, 5.63, 17.064], [2.37, 6.418, 17.64], [2.162, 4.601, 15.138], [10.106, 4.413, 15.782], [5.366, 7.36, 18.766], [5.348, 2.135, 17.318], [3.96, 6.686, 15.747], [7.572, 3.606, 15.18], [1.75, 1.676, 15.304], [1.324, 0.996, 13.625], [8.479, 7.669, 16.915], [8.646, 3.93, 16.866], [2.69, 8.656, 19.886], [9.449, 0.503, 16.971], [9.26, 0.069, 15.29], [6.012, 4.004, 14.276], [2.954, 8.212, 15.794], [3.303, 5.006, 16.762]]}, "run_times": ["melt and quench of 2 cells with the learned potential PET-MAD, 64 runs (168 atoms): 2,368 to 6,025 s each on 4 vCPUs (AMD EPYC, Intel Xeon).", "r²SCAN relaxation, 128 runs (168 atoms): 86 to 1,017 s each on 16 vCPUs (AMD EPYC, Intel Xeon).", "HSE06 single point, 4 runs (168 atoms): 381 to 480 s each on 16 vCPUs (AMD EPYC)."]}